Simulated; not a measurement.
{"formula": "Ca2Sn2S5", "space_group": "Cmc2_1", "property": "effective masses", "method": {"name": "r²SCAN+rVV10 without spin–orbit coupling or phonons, as the bare bands' conductivity masses, averaged over each edge's carriers at 300 K", "program": "The DFT code and BoltzTraP2 26.3.1", "known_error": "In our tests against HSE06 with spin–orbit coupling, r²SCAN's mean masses were 8% off for the electrons of 12 semiconductors and 13% off for the holes of nine, which were mostly too light."}, "notes": ["A carrier's mass is the harmonic mean over directions.", "The distance to the next band is the least at one k-point, among the states within 0.1 eV of the edge.", "Coordinates of k are in the reciprocal axes of the conventional cell.", "The remaining notes are on the crystal's structure and ground state.", "The gap in r²SCAN+rVV10 is typically 20 to 30% too narrow, by our tests."], "structure": {"cell": {"a": 3.849, "b": 19.276, "c": 12.199}, "sites": [["Ca", "4a", 0, 0.1315, 0], ["Ca", "4a", 0, 0.1472, 0.3305], ["Sn", "4a", 0, 0.2021, 0.6144], ["Sn", "4a", 0, 0.4741, 0.2545], ["S", "4a", 0, 0.0064, 0.6316], ["S", "4a", 0, 0.2749, 0.9646], ["S", "4a", 0, 0.3326, 0.6599], ["S", "4a", 0, 0.3604, 0.3294], ["S", "4a", 0, 0.4493, 0.9035]], "relaxed_in": "r²SCAN+rVV10", "starting_structure": "a calculated one from the Open Quantum Materials Database"}, "values": {"electron_mass_mₑ": 0.51, "electron_masses_by_direction_mₑ": {"along a": 0.22, "along c": 0.79, "along b": 12}, "electron_density_of_states_mass_mₑ": 1.0, "effective_density_of_conduction_states_at_300_K_per_cm3": 2.5e+19, "conduction_bottom_at": "Γ", "distance_to_the_next_conduction_band_eV": 0.18, "hole_mass_mₑ": 2.2, "hole_masses_by_direction_mₑ": {"along b": 1.7, "along a": 2.1, "along c": 3.6}, "hole_density_of_states_mass_mₑ": 4.8, "effective_density_of_valence_states_at_300_K_per_cm3": 2.6e+20, "valence_top_at": "near k = (0.1, 1, 0.36)", "distance_to_the_next_valence_band_eV": 0.0}, "ground_state": {"method": "r²SCAN+rVV10", "program": "dft", "energy_above_hull_meV_per_atom": 108, "magnetic_order": "none"}, "run_times": {"this_property": ["r²SCAN+rVV10 single point with band energies, 6 runs (18 atoms, 20 k-points): from 15 s (bands at 34 k-points) to 76 s (bands at 320 k-points) on 16 vCPUs, summing to 5.8 min.", "r²SCAN+rVV10 single point with band energies (18 atoms, 20 k-points, bands at 1 k-point): 14 s on 4 vCPUs (AMD EPYC).", "BoltzTraP2, band interpolation and Boltzmann transport (18 atoms, 4 bands, 575 irreducible k-points): 11 s on 4 vCPUs (AMD EPYC).", "Together these used 94 vCPU-minutes."]}}